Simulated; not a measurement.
{"formula": "Ir2MnGa", "space_group": "Fm-3m", "property": "surface energy and work function", "of": {"face": "(1 1 0)", "termination": "Ir2MnGa, with Ir2MnGa at 2.14 Å beneath it as cut"}, "method": {"name": "r²SCAN on a slab", "program": "dft", "known_error": "In our r²SCAN tests on four faces of Fe and Ni, work functions were 0.25 to 1.0 eV too low, and Fe's mean surface energy matched measurement; other magnets' are untested."}, "notes": ["Those differ slightly, which adds to the error of any difference between the runs, and can by itself fail a check.", "The slab was started in the crystal's magnetic order, and no other was tried at the face.", "The surface stress is rough: in our test on one face of a metal, it went from 0.8 to 1.9 N/m with the mesh and the thickness.", "The moments are sizes, for each element's outermost atoms, however deep those lie. Each is within a sphere whose radius is about 0.4 of its atom's shortest bond, so a change in that bond at the face changes the value by that alone.", "The slab is bare and stoichiometric. A learned potential (PET-OMat) chose its cut and starting positions, from which r²SCAN relaxed it. A reconstruction may have been missed, and no other thickness was tried.", "The values leave out spin–orbit coupling.", "The remaining notes are on the crystal's structure and ground state.", "r²SCAN can give a metal moments that are too large, or that the real one lacks, and can choose the wrong order."], "caution": "The crystal's structure or ground state is in some doubt; see the notes after the results.", "values": {"surface_energy_J_per_m2": 1.98, "work_function_eV": 4.92, "tensile_surface_stress_averaged_over_directions_N_per_m": 4.4, "outer_atoms_move_out_from_slab_middle_A": {"Ga": 0.12, "Ir": -0.14, "Mn": 0.14}, "moment_within_spheres_of_topmost_atoms_μB": {"Mn": 3.98}, "their_moment_within_spheres_in_the_crystal_μB": {"Mn": 3.78}}, "structure": {"cell": {"a": 6.053}, "sites": [["Ir", "8c", 0.25, 0.25, 0.25], ["Mn", "4a", 0, 0, 0], ["Ga", "4b", 0.5, 0.5, 0.5]], "relaxed_in": "r²SCAN", "starting_structure": "a calculated one from the Materials Cloud three-dimensional crystals database, as copied in the data set Massive Atomic Diversity", "slab": {"atoms": 40, "thickness_A": 10.7, "surface_cell": {"a": 7.41, "b": 7.42, "gamma": 70.6}}}, "ground_state": {"method": "r²SCAN", "program": "dft", "energy_above_hull_meV_per_atom": 0, "magnetic_order": "antiferromagnetic"}, "notes_on_the_results": {"notes": ["The cut breaks 15.4 Ir–Ga (2.62 Å), 15.4 Ir–Ir (3.01 to 3.04 Å), 15.4 Ir–Mn (2.62 Å) and 15.4 Mn–Ga (3.03 Å) bonds per nm², for the two new faces together.", "The remaining notes are on the crystal's structure and ground state.", "In its magnetic order, a distortion shifts atoms by up to 0.01 Å, which is averaged out in the structure that is given."]}, "run_times": {"this_property": ["The learned potential PET-OMat, first guess at the structure, which DFT may not use (8 atoms): 9 s on 4 vCPUs (AMD EPYC).", "The learned potential PET-OMat, screening and relaxations of candidate slabs, 3 runs (at most 96 atoms): from 22 s (1 face) to 1.8 min (8 faces) on 16 vCPUs, summing to 2.5 min.", "r²SCAN relaxation in a fixed cell, 5 runs (spin-polarised, cell with vacuum, 5 steps): from 30 s (16 atoms, 81 k-points) to 2.6 min (32 atoms, 45 k-points) on 16 vCPUs (AMD EPYC), summing to 8.9 min.", "r²SCAN single point, 7 runs (spin-polarised): from 19 s (8 atoms, 1,690 k-points) to 3.3 min (32 atoms, 104 k-points, cell with vacuum) on 16 vCPUs (AMD EPYC), summing to 11 min.", "r²SCAN single point, 2 runs (spin-polarised, cell with vacuum): 69 s (16 atoms, 169 k-points) and 8.3 min (32 atoms, 91 k-points) on 16 vCPUs (AMD EPYC).", "Together these used 8.5 vCPU-hours.", "These runs were for 5 cuts of its faces together."]}}